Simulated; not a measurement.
{"formula": "C2H20CuLi2N6O22P6", "space_group": "P-1", "property": "band gap", "method": {"name": "HSE06, without phonons or spin–orbit coupling", "program": "dft", "known_error": "In our tests on nine magnetic oxides of copper, HSE06's gap was always wider than the measured one, by 1.4 eV on average."}, "notes": ["Excitations within a partly filled d shell can absorb light far below this gap.", "Coordinates of k are in the reciprocal axes of the conventional cell.", "The remaining notes are on the crystal's structure and ground state.", "r²SCAN binds monovalent Cu in oxides too weakly against divalent Cu and the metal, by about 0.1 eV for each Cu atom in our test against measurement. So it makes Cu₂O unstable against CuO and Cu, though the real one is stable.", "r²SCAN+rVV10 can choose the wrong magnetic order, or give one to a crystal that really has none."], "caution": "The crystal's structure or ground state is in some doubt; see the notes after the results.", "values": {"band_gap_eV": 4.11, "gap_type": "direct", "valence_top_at": "zone-boundary point k = (0.5, 0.5, 0)", "conduction_bottom_at": "zone-boundary point k = (0.5, 0.5, 0)", "least_direct_gap_eV": 4.11, "sizes_of_the_largest_moments_within_atomic_spheres_μB": {"Cu": 0.81}}, "structure": {"cell": {"a": 7.379, "b": 9.23, "c": 9.345, "alpha": 85.72, "beta": 71.87, "gamma": 71.29}, "sites": [["Li", "2i", 0.3213, 0.4436, 0.353], ["Cu", "1a", 0, 0, 0], ["C", "2i", 0.2558, 1.0033, 0.4558], ["P", "2i", 0.0721, 0.4868, 0.7115], ["P", "2i", 0.1757, 0.7066, 0.158], ["P", "2i", 0.2322, 0.6771, 0.8444], ["O", "2i", 0.0265, 0.338, 0.7973], ["O", "2i", 0.0461, 0.8128, 0.8799], ["O", "2i", 0.1171, 0.8771, 0.1453], ["O", "2i", 0.1228, 0.3906, 0.2776], ["O", "2i", 0.1751, 0.5282, 0.8237], ["O", "2i", 0.222, 0.4343, 0.5629], ["O", "2i", 0.2965, 0.6263, 0.9948], ["O", "2i", 0.3004, 0.6392, 0.2586], ["O", "2i", 0.3212, 0.0126, 0.8621], ["O", "2i", 0.3855, 0.2295, 0.0088], ["O", "2i", 0.4118, 0.6858, 0.7208], ["N", "2i", 0.2036, 0.0659, 0.3357], ["N", "2i", 0.2636, 0.0916, 0.5586], ["N", "2i", 0.3018, 0.8529, 0.4725], ["H", "2i", 0.1535, 0.1813, 0.3286], ["H", "2i", 0.1768, 0.0024, 0.2651], ["H", "2i", 0.2412, 0.2049, 0.5427], ["H", "2i", 0.2964, 0.0482, 0.6542], ["H", "2i", 0.3004, 0.7838, 0.3935], ["H", "2i", 0.2792, 0.287, 0.0954], ["H", "2i", 0.3317, 0.098, 0.9126], ["H", "2i", 0.3495, 0.803, 0.5606], ["H", "2i", 0.4229, 0.9242, 0.8835], ["H", "2i", 0.4219, 0.3065, 0.9404]], "relaxed_in": "r²SCAN+rVV10", "starting_structure": "a measured one from the Crystallography Open Database"}, "ground_state": {"method": "r²SCAN+rVV10", "program": "dft", "energy_above_hull_meV_per_atom": 39, "band_gap_eV": 1.31, "magnetic_order": "ferromagnetic", "kind_of_order_is_decided_in_this_method": false}, "notes_on_the_results": {"notes": ["Both edges belong to the minority spin.", "The conduction bands are as low at the zone-boundary point k = (0, 0.5, −0.5), to within 0.01 eV.", "The remaining notes are on the crystal's structure and ground state.", "The magnetic order is undecided, since the lowest states are too close to rank with confidence. The spins lie 7.4 Å or more apart and hardly couple, so they would be paramagnetic at all but the lowest temperatures."]}, "run_times": {"this_property": ["HSE06 single point with band energies (59 atoms, 18 k-points, bands at 6 k-points, spin-polarised): 93 s on 32 vCPUs (AMD EPYC)."]}}